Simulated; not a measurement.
{"formula": "CaMg2Zn9", "space_group": "R-3m", "property": "optical response and colour of a metal", "method": {"name": "r²SCAN", "program": "dft", "known_error": "In our tests on 21 metals, its reflectance near 633 nm missed the measured one by 4 percentage points in the median, but by 19 to 28 in copper, TiN and AuAl₂, and in an earlier test by 38 in VN."}, "notes": ["The spectrum is that of independent particles, without local fields or spin–orbit coupling. The free electrons' damping isn't calculated, but taken as 0.1 eV. The transitions between bands are smeared by 0.1 eV, and their lifetimes, which would smooth peaks and dips, are left out.", "A reflectance is a flat surface's at normal incidence, and the colour is that of its mirror reflection in daylight. They and ε are means over polarisations. The film is free-standing and has that mean ε, and the sunlight is AM1.5G. The sphere is far smaller than the wavelength, and a value for a range is a mean over photon energy. The dip is the lowest clear local minimum from 390 to 750 nm, and its place is only rough.", "The lowest plasmon is taken as the first energy at which ε₁ rises through zero with an ε₂ under 2, or under 5 if that zero is sharp. The strongest peak of energy loss can lie far higher. Over 8 eV ε₁ often grazes zero, so the plasmon can be many eV wide, and another zero could have counted. Its energy hasn't been tested against measurement."], "values": {"unscreened_plasma_energy_of_free_electrons_eV": 5.19, "least_unscreened_plasma_energy_over_polarisations_eV": 5.14, "polarisation_of_plasmon_and_onset": "none, as they are those of the mean ε", "lowest_plasmon_eV": 11.83, "interband_onset_eV": null, "reflectance_percent": {"450 nm": 74, "550 nm": 73, "633 nm": 69, "650 nm": 68}, "permittivity_at_633_nm": {"ε1": -11, "ε2": 40}, "dip_in_reflectance": {"wavelength_nm": 700, "reflectance_percent": 66}, "interband_ε2": {"0.5 eV": 109, "0.75 eV": 75, "1 eV": 52, "1.25 eV": 41, "1.5 eV": 36, "2 eV": 39, "3 eV": 12, "5 eV": 2.9}, "plasmonic_quality_−ε1/ε2_at_633_nm": 0.28, "colour_CIELAB": {"L*": 88, "a*": -1, "b*": -1, "C*": 2}, "sunlight_absorbed_by_an_opaque_piece_percent": 27, "daylight_through_a_10_nm_film_percent": 11, "width_of_hyperbolic_range_eV": 0.0, "absorption_of_a_small_sphere_in_water_um2_per_um3": {"400 to 700 nm": 8.7, "700 to 1350 nm": 3.3}, "mean_interband_ε2_from_800_to_2500_nm": 59}, "structure": {"cell": {"a": 5.225, "c": 25.062}, "sites": [["Ca", "3a", 0, 0, 0], ["Mg", "6c", 0, 0, 0.1422], ["Zn", "3b", 0, 0, 0.5], ["Zn", "6c", 0, 0, 0.3335], ["Zn", "18h", 0.1646, 0.8354, 0.2485]], "relaxed_in": "r²SCAN", "starting_structure": "a calculated one from the Alexandria database"}, "ground_state": {"method": "r²SCAN", "program": "dft", "energy_above_hull_meV_per_atom": 0, "magnetic_order": "none"}, "notes_on_the_results": {"notes": ["The free electrons' plasma energy is 5.19 eV (5.1 across c and 5.3 along c). With the transitions between bands, the lowest plasmon lies at 11.83 eV, where the mean ε₁ rises through zero and ε₂, with the free electrons' part, is 0.58.", "The mean ε₂ of the transitions between bands is already over 1 at 0.3 eV, the lowest energy that is looked at, so no onset is given. A clear window, in which it stays under 1 just above the plasmon, is looked for only where the plasmon lies under 5 eV.", "The absorption of a small sphere of it in water has no strong, clear peak between 0.5 and 5 eV, but rises to 119 μm² per μm³ by 5 eV. The sphere's plasmon needs ε₁ near −3.5 and a small ε₂.", "From 1.57 eV to 1.90 eV, ε₁ is negative for one polarisation and positive for another. But to count as hyperbolic it has to be larger in size than ε₂ in both, and no such range is 0.05 eV wide. Within that stretch it comes nearest at 1.80 eV, where ε is −11 + 31i across c and 7.1 + 44i along c."]}, "run_times": {"this_property": ["r²SCAN single point with independent-particle optics (12 atoms, 338 k-points, 169-point k-mesh for the optics, 136 bands, k·p interpolation between the k-points): 95 s on 4 vCPUs (AMD EPYC)."]}}